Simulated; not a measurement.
{"step": "CH3CHNCH3* → CH3CNCH3* + H*", "face": "NiAl(110)", "about": "Part of a network of reactions for the thermal atomic layer deposition of NiAl on itself. The slab was cut from the crystal at rev-vdW-DF2's lattice (a = 2.881 Å), and is 6.2 Å thick, with its lowest 50% of atoms held and Al and Ni outermost. In rev-vdW-DF2 it had the lowest surface energy of 8 endings of 5 low-index faces that aren't polar, each in its smallest cell, at chemical potentials midway between those of the film's equilibria with its two neighbouring solids. In rev-vdW-DF2's tests of this slab with Cl, CO and an adatom, a finer k-mesh than the energies' moved an energy of adsorption by up to 0.02 eV (1.2%), a wider cell (where the site was the same) by 0.01 eV (1.1%), and more held layers by 0.04 eV (2.9%), where the percentages are of those energies' mean size.", "method": "Plane-wave PAW DFT in our DFT code. rev-vdW-DF2 made the structures and vibrations, from starts that learned potentials proposed, and r²SCAN+rVV10, optB88-vdW and RPBE are single points on those structures. optB88-vdW is close kin to rev-vdW-DF2, so their agreement shows little, and RPBE has no dispersion, so it binds large fragments too weakly. A star marks what is adsorbed. Each fragment is alone in its cell on a clean face, where a film that grows is crowded and rough. Energies are electronic, with no zero-point energy unless they say so. The slab is Al32Ni32, with its lowest 32 atoms held, in a cell of 0.94 nm² by 25 Å, with a dipole correction. Its k-mesh is 2×2 shifted for structures and 3×3 for energies, which are extrapolated from a Gaussian smearing of 0.2 eV. Each energy had a search for lower electronic states. rev-vdW-DF2's also tested for a magnet, and the other methods have spin only where it found one. Wavenumbers are with the slab held still, so by the reduced mass the stretch of a bond to one of its atoms is too low, by up to about half where that atom is much the lighter. Reactants and products are each at their lowest found, and apart, from runs that aren't among those timed here. Free molecules and solids were relaxed in rev-vdW-DF2 too, in cells and meshes of their own, and each method has one cutoff for them and the slab. Atoms count as bonded within 1.22 times the sum of their covalent radii plus 0.1 Å, and hollows of different stacking aren't told apart.", "search": "The learned potential PET-MAD began 18 scans and 40 guesses with the bonds half made, and refined the lowest, which it also tried at 24 other places. Another learned potential climbed from 32 copies of the lowest tops. DFT tried 2 of the lowest paths, and a lower one may exist. Moves between sites and conformers are taken to be faster than the step. One calculator jumped between all these structures, which is the likely cause of any warning on its trajectory's energy.", "known_errors": ["Against 15 barriers of small molecules on Ru, Rh, Ir and NiAl, derived from measurements (three are those of functionals that match molecular beams, one of them RPBE), the mean absolute error was 0.41 eV (46% of the mean size) in rev-vdW-DF2, 0.50 (55%) in r²SCAN+rVV10, 0.35 (39%) in optB88-vdW and 0.16 (18%) in RPBE. On average rev-vdW-DF2 put the 7 from the gas 0.56 eV (77%) too low, the 5 splittings on the surface 0.29 eV (31%) too low and the 3 recombinations 0.28 eV (22%) too high. In rev-vdW-DF2, 29 differences between them of over 0.2 eV (0.87 on average) were 58% off, and 86% had the right sign. So rev-vdW-DF2 missed our pass mark (0.2 eV and 25%, with differences under 50% off and 85% right in sign). RPBE met it. Trends between faces are barely tested. No measured case had a halogen, a precursor or a large ligand, or was on Mo or a silicide.", "A random 162 steps were searched again on PET-MAD alone, about three times as hard and from another seed. In rev-vdW-DF2 its top was over 0.1 eV lower (about 14% of a typical barrier) in 24, and that much higher in 11. Only 10 of the lower ones were converged saddles that lead to the products, and those were at most 0.5 eV lower.", "As a test of the program alone, VASP made r²SCAN+rVV10 single points on the same structures for 1099 steps of smaller fragments without spin. Its barriers differed from our DFT code's by a mean 0.004 eV (0.6% of their mean size), and by at most 0.03."], "outcome": "The top is a saddle that was converged on DFT's forces, with a negative curvature along its mode. DFT relaxations from its two sides gave the structures before and after it. Those could stop at 0.05 eV/Å, so either may be a shelf and no true minimum.", "top_above_the_reactants_eV": {"rev-vdW-DF2": 0.47, "r²SCAN+rVV10": 0.28, "optB88-vdW": 0.62, "RPBE": 1.02, "range": "0.74 eV, 124% of their mean size (0.34 eV without RPBE)"}, "top_above_the_free_molecule_eV": {"rev-vdW-DF2": -0.5, "r²SCAN+rVV10": -0.81, "optB88-vdW": -0.42, "RPBE": 0.78, "range": "1.59 eV, 253% of their mean size (0.39 eV without RPBE)", "signs": "differ, but only by RPBE's"}, "reaction_energy_eV": {"rev-vdW-DF2": -0.14, "r²SCAN+rVV10": -0.39, "optB88-vdW": 0.0, "RPBE": 0.37, "range": "0.76 eV, 338% of their mean size (0.39 eV without RPBE)", "signs": "differ, but only by RPBE's"}, "rates": {"about": "By transition-state theory, at kT/h over the highest in free energy of the top and the two sides, with no tunnelling, diffusion or count of equivalent paths. Where two fragments meet, a constant is per site, and is to be multiplied by both coverages. The adsorbate's atoms vibrate harmonically on a rigid slab, with imaginary modes and those under 50 cm⁻¹ raised to that, which understates the entropy of what is loosely bound.", "°C": [200, 300, 400], "forward": {"rev-vdW-DF2_zero_point_change_to_the_top_eV": -0.14, "rev-vdW-DF2_prefactor_over_the_top_at_300_°C_per_s": "6.6e+10", "log10_rate_constant_per_s": {"rev-vdW-DF2": [7.3, 7.9, 8.4], "r²SCAN+rVV10": [9.3, 9.6, 9.8], "optB88-vdW": [5.7, 6.6, 7.3], "RPBE": [1.5, 3.1, 4.3], "range": [7.8, 6.5, 5.5], "range_without_RPBE": [3.6, 3.0, 2.5]}}, "backward": {"rev-vdW-DF2_zero_point_change_to_the_top_eV": 0.01, "rev-vdW-DF2_prefactor_over_the_top_at_300_°C_per_s": "4.3e+12", "log10_rate_constant_per_s": {"rev-vdW-DF2": [6.0, 7.2, 8.0], "r²SCAN+rVV10": [5.4, 6.7, 7.6], "optB88-vdW": [6.0, 7.1, 8.0], "RPBE": [5.6, 6.9, 7.7], "range": [0.6, 0.5, 0.4], "range_without_RPBE": [0.6, 0.5, 0.4]}}, "from_the_gas": {"about": "Of an ideal gas that is trapped at every collision, and then either leaves or takes this step, on 15 sites a nm².", "collisions_per_site_and_s_at_10_Pa": [11000.0, 9700.0, 9000.0], "log10_chance_per_collision": {"rev-vdW-DF2": [-0.1, -0.5, -1.0], "r²SCAN+rVV10": [0.0, 0.0, 0.0], "optB88-vdW": [-0.4, -1.1, -1.6], "RPBE": [-13.0, -11.6, -10.6], "range": [13.0, 11.6, 10.6], "range_without_RPBE": [0.4, 1.1, 1.6]}}}, "in_rev-vdW-DF2": {"apart": {"CH3CHNCH3*": "N to 1 Al", "CH3CNCH3*": "C to 1 Al and 2 Ni; N to 1 Al and 1 Ni", "H*": "H to 1 Al and 2 Ni"}, "along_the_path": {"before": {"eV_against_the_top_on_the_structures_mesh": -0.26, "parting_C5–H6_Å": 1.11, "bonded": "C to 1 Ni; N to 1 Al and 1 Ni"}, "top": {"eV_against_the_top_on_the_structures_mesh": 0.0, "parting_C5–H6_Å": 1.58, "bonded": "C to 1 Al and 2 Ni; H to 1 Ni; N to 1 Al and 1 Ni"}, "after": {"eV_against_the_top_on_the_structures_mesh": -0.6, "parting_C5–H6_Å": 2.92, "bonded": "C to 1 Al and 2 Ni; H to 1 Al and 2 Ni; N to 1 Al and 1 Ni"}}, "at_the_top": {"bonds_to_the_slab_Å": {"C5–Ni(s)": [2.01, 2.24], "C5–Al(s)": [2.39], "H6–Ni(s)": [1.5], "N7–Al(s)": [1.94], "N7–Ni(s)": [2.04]}, "own_bonds_Å": {"C1–C5": 1.52, "C5–N7": 1.4, "N7–C8": 1.47}, "bader_charge_e": -1.01, "bader_charges_e": {"C1": 0.01, "C5": -0.05, "N7": -1.31, "C8": 0.3}, "work_function_eV": {"clean": 4.89, "with_it": 3.92}, "d_band_centre_of_the_bonded_atoms_when_clean_eV": -1.53, "largest_move_of_a_slab_atom_Å": 0.25, "wavenumbers_cm-1": "752i 117 131 148 218 259 268 285 311 354 446 596 628 840 974 1009 1041 1081 1141 1223 1346 1389 1415 1417 1438 1440 1875 2912 2916 2978 2983 3005 3010", "structure_Å": "C1 0.00 0.00 2.68; H2 -0.72 -0.05 3.51; H3 0.41 -1.01 2.54; H4 0.82 0.67 2.98; C5 -0.70 0.49 1.41; H6 -1.94 -0.49 1.42; N7 -1.25 1.76 1.45; C8 -1.24 2.55 2.69; H9 -0.22 2.69 3.08; H10 -1.86 2.05 3.46; H11 -1.69 3.53 2.48; Al(s) 0.94 -0.41 -0.07; Ni(s) -1.59 -0.59 -0.04; Ni(s) 0.15 1.99 -0.02; Al(s) -2.53 2.03 0.01"}}, "notes": ["No barrier was sought between the gas and its adsorbed state."], "run_times": ["a search for a fragment's poses with the learned potential PET-MAD (75 atoms): 413 s on 16 vCPUs (AMD EPYC).", "a search for a step's saddles with the learned potential PET-MAD (75 atoms): 1,046 s on 16 vCPUs (AMD EPYC).", "rev-vdW-DF2 search for a saddle and its ends in our DFT code, with the learned potential PET-MAD choosing the steps (75 atoms): 535 s on 16 vCPUs (AMD EPYC).", "rev-vdW-DF2 relaxation of a slab in our DFT code (64 atoms): 23 s on 16 vCPUs (AMD EPYC).", "rev-vdW-DF2 single point on a slab in our DFT code, with a search for lower electronic states, 3 runs (64 to 75 atoms): 12 to 249 s each on 16 vCPUs (AMD EPYC).", "r²SCAN+rVV10 single point on a slab in our DFT code, with a search for lower electronic states, 2 runs (64 to 75 atoms): 68 to 193 s each on 16 vCPUs (AMD EPYC).", "optB88-vdW single point on a slab in our DFT code, with a search for lower electronic states, 2 runs (64 to 75 atoms): 25 to 37 s each on 16 vCPUs (AMD EPYC).", "RPBE single point on a slab in our DFT code, with a search for lower electronic states, 2 runs (64 to 75 atoms): 17 to 43 s each on 16 vCPUs (AMD EPYC).", "searches for saddles and their ends with a learned potential, and not DFT (75 atoms): 15 s on one shared H100.", "rev-vdW-DF2 force constants of an adsorbate by finite differences in our DFT code, 2 runs (75 atoms): 465 to 526 s each on 16 vCPUs (AMD EPYC, Intel Xeon)."]}